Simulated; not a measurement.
{"property": "binding energies and charge levels of a defect pair", "host": "3C-SiC", "formula": "SiC", "space_group": "F-43m", "defect": "Al on a site of Si next to Al on a site of Si", "symbol": "Al_Si–Al_Si", "method": "The defects' values and the gaps are calculated by DFT, and not measured. The main ones are the hybrid HSE06's, with r²SCAN's beside them where those were obtained. The program is the DFT code, a plane-wave PAW code, at 420 eV, with one mean-value k-point in each supercell. In every functional the cell is held at r²SCAN's lattice, and the host's sites and the distances between them are r²SCAN's. At each charge r²SCAN relaxed many starts in the small cell (sites, bonds made or broken, spins and random moves), and the best of those in the main cell. HSE06 then relaxed the best few at the charges that might be stable, with further starts where a carrier might settle on one atom. In the main cell the lowest states' energies add r²SCAN's change from that k-point to a 2×2×2 mesh. Charged cells have Kumagai and Oba's correction (Phys. Rev. B 89, 195205), by our own code, with the static permittivity. Band edges are the perfect crystal's in the same functional, a hybrid's from a coarse mesh plus r²SCAN's change to a fine one, and they aren't shifted to the measured gap. As a check of the size, r²SCAN's lowest structures were relaxed again in the large cell. There is no spin–orbit coupling, dispersion term or vibrational energy. Each run's spin is collinear and fixed. Open shells with no net spin were tried only on dangling bonds in a covalent crystal, or where some moments had turned over by themselves. Holes on separate anions were mostly tried only with parallel spins, so their net spin is undecided.", "known_error": "Against 60 measured levels of pairs, most of them in Si and none a deep one in an oxide, this method's HSE06 missed by 0.09 eV on average and by at most 0.42, so close levels or spins may be in the wrong order, and 14 of the 60 came out metastable or at or beyond a band's edge. Against 18 measured binding energies HSE06 missed by 0.21 eV on average and by at most 0.74, nearly always binding too strongly. Other functionals' values weren't checked against measurements. Levels in wide-gap oxides and nitrides are probably less sure, since they move with the share of exact exchange. The large cell moved about 95% of r²SCAN's levels and bindings by 0.09 eV or less, though it tends to move a layered host's further. Searching 61 defects again, with three times the random moves, found a lower state in HSE06 for 5 of them, by 0.2 to 0.5 eV, and at 7 of 183 stable charges.", "definitions": "The two parts are nearest neighbours of their kinds of site, and an interstitial lies beside its partner or on an atom beside it. A binding energy is the separate parts' energy less the pair's, so it's positive where they attract. At a fixed charge the parts share it in the cheapest way that their counted states allow, which may leave a hole (h⁺) or an electron (e⁻) to the crystal. At a given Fermi level each has its own stable charge, and electrons come and go at that level. A neutral defect is the lowest of its neutral state and its charged ones with their carriers given to the crystal, at the band's edge or self-trapped. Each charge has the lowest sites, shape and spin that were found for it, so a level may join states on unlike sites. Levels are thermodynamic. Stable charges, structures and unlabelled values are HSE06's. A level at or just beyond an edge is of a localised state, and may lie inside the real gap, above all where HSE06's is too narrow. Another functional's values are for the same charges, from its own valence band, and may lie outside its own gap. They're left out where no such state was obtained in it, or its lowest isn't counted. A state isn't counted if a carrier has over 30% of its weight spread on the far half of the atoms, so shallow, hydrogen-like levels are missing, and such a donor or acceptor shows as charged across the gap. Nor is one in which the host breaks down at an extreme charge, by joining its anions with more holes than the parts bring or by further atoms leaving their sites, though most that have a milder charge's shape do count, as do most pairs with v_O at +2. Such states weren't searched in full. A state's energy is its cell's less the perfect cell's, with its electrons exchanged at the valence band's top and no reservoir for its atoms. Its nearest atoms are in Å from its middle. An atom's moment is the spin in its share of the cell, which can be a neighbour's dangling bond's. A small v is a vacancy.", "notes_with_values_in_HSE06_unless_they_name_another_method": ["Some of these results are doubtful; see the notes after them."], "band_gap_eV": {"HSE06": 2.23, "r2SCAN": 1.71}, "binding_energies": {"at_fixed_charge": [{"reaction": "Al_Si(0) + Al_Si(0) → Al_Si–Al_Si(0)", "binding_eV": {"HSE06": 0.01}}, {"reaction": "Al_Si(-1) + Al_Si(0) → Al_Si–Al_Si(-1)", "binding_eV": {"HSE06": 0.16}}, {"reaction": "Al_Si(-1) + Al_Si(-1) → Al_Si–Al_Si(-2)", "binding_eV": {"HSE06": -0.47, "r2SCAN": -0.47, "r2SCAN_in_the_large_cell": -0.48}}], "by_fermi_level_in_HSE06": [{"fermi_level": "the valence band's top", "reaction": "Al_Si(0) + Al_Si(0) → Al_Si–Al_Si(0)", "binding_eV": {"HSE06": 0.01}}, {"fermi_level": "mid-gap", "reaction": "Al_Si(-1) + Al_Si(-1) → Al_Si–Al_Si(-2)", "binding_eV": {"HSE06": -0.47}}, {"fermi_level": "the conduction band's bottom", "reaction": "Al_Si(-1) + Al_Si(-1) → Al_Si–Al_Si(-2)", "binding_eV": {"HSE06": -0.47}}], "between_neutral_defects_in_HSE06": {"binding_eV": {"HSE06": 0.01}, "with_their_carriers_in_the_crystal": []}, "further_apart_in_r2SCAN": {"charge": -2, "about": "Some pairings beyond nearest neighbours, on the nearest pair's kinds of site, each relaxed once at its spin, with no search. A negative energy means that it's bound more strongly.", "pairings": [{"sites_apart_Å": 4.36, "energy_above_the_nearest_pair_eV": {"r2SCAN": -0.17}}]}}, "stable_charges_in_HSE06": [0, -1, -2], "charge_transition_levels": [{"transition": "(0/-1)", "above_valence_band_eV": {"HSE06": 0.09, "r2SCAN": 0.12, "r2SCAN_in_the_large_cell": 0.09}, "below_conduction_band_in_HSE06_eV": 2.13}, {"transition": "(-1/-2)", "above_valence_band_eV": {"HSE06": 0.87, "r2SCAN": 0.63, "r2SCAN_in_the_large_cell": 0.65}, "below_conduction_band_in_HSE06_eV": 1.36}], "parts_alone": {"Al_Si": {"stable_charges_in_HSE06": [0, -1], "charge_transition_levels": [{"transition": "(0/-1)", "above_valence_band_eV": {"HSE06": 0.24}, "below_conduction_band_in_HSE06_eV": 1.99}]}}, "states": [{"method": "HSE06, with r²SCAN's change to the finer mesh in its energy", "charge": 0, "stable_for_fermi_levels_eV": [0.0, 0.09], "net_spin_μB": 0, "structure": "One Al lies on a 4-fold site of Si, with 4 C at 1.96 to 2.09 Å. One Al lies on a 4-fold site of Si, with 4 C at 1.95 to 2.07 Å. Those two atoms are 3.07 Å apart.", "energy_eV": {"HSE06": 201.351}, "of_which_Kumagai_Oba_correction_eV": 0, "nearest_atoms": ["Al -1.09 -0.01 1.09", "Al 1.09 0.01 -1.09", "C 0.07 -1.30 -0.07", "C -0.04 1.10 -2.26", "C 2.26 1.10 0.04", "C -2.20 1.09 -0.09", "C 0.09 1.09 2.20", "C -2.20 -1.21 2.20", "C 2.26 -1.22 -2.26"]}, {"method": "HSE06, with r²SCAN's change to the finer mesh in its energy", "charge": -1, "stable_for_fermi_levels_eV": [0.09, 0.87], "net_spin_μB": 1, "structure": "One Al lies on a 4-fold site of Si, with 4 C at 1.96 to 2.01 Å. One Al lies on a 4-fold site of Si, with 4 C at 1.96 to 2.01 Å. Those two atoms are 3.06 Å apart. Its largest moments, in μB, are 0.41 on C, 0.12 on C and 0.12 on C.", "energy_eV": {"HSE06": 201.444}, "of_which_Kumagai_Oba_correction_eV": 0.168, "nearest_atoms": ["Al 1.08 -1.08 0.00", "Al -1.08 1.08 0.00", "C 0.06 2.23 1.10", "C 2.23 0.06 1.10", "C -0.06 -2.23 1.10", "C -2.23 -0.06 1.10", "C 2.21 -2.21 -1.21", "C -2.21 2.21 -1.21", "C 0.00 0.00 -1.30"]}, {"method": "HSE06, with r²SCAN's change to the finer mesh in its energy", "charge": -2, "stable_for_fermi_levels_eV": [0.87, 2.23], "net_spin_μB": 0, "structure": "One Al lies on a 4-fold site of Si, with 4 C at 1.94 to 1.99 Å. One Al lies on a 4-fold site of Si, with 4 C at 1.94 to 1.99 Å. Those two atoms are 3.07 Å apart.", "energy_eV": {"HSE06": 202.313}, "of_which_Kumagai_Oba_correction_eV": 0.625, "nearest_atoms": ["Al 1.09 0.00 1.09", "Al -1.09 0.00 -1.09", "C 0.00 1.19 0.00", "C 2.24 1.13 2.24", "C -2.24 1.13 -2.24", "C 0.05 -1.16 -2.23", "C 2.23 -1.16 -0.05", "C -0.05 -1.16 2.23", "C -2.23 -1.16 0.05"]}], "search": {"charges_tried": [-4, -3, -2, -1, 0, 1, 2], "r2SCAN_relaxations_in_the_small_cell": 217, "r2SCAN_relaxations_in_the_main_cell": 10, "HSE06_relaxations": 3}, "host_crystal": {"lattice": "relaxed in r²SCAN", "primitive_cell_Å": ["2.1781 -2.1781 0.0000", "-2.1781 0.0000 -2.1781", "2.1781 2.1781 0.0000"], "atoms_Å": ["Si 0.0000 0.0000 0.0000", "C 1.0891 -1.0891 -1.0891"], "static_permittivity_in_r2SCAN_xx_yy_zz": [9.8, 9.8, 9.8], "supercells": {"small": {"atoms": 90, "nearest_image_Å": 10.2}, "main": {"atoms": 216, "nearest_image_Å": 13.1, "matrix": [[-3, 0, 3], [-3, 0, -3], [-3, -6, -3]], "k_point": [0.23, -0.23, -0.25]}, "large": {"atoms": 512, "nearest_image_Å": 17.4}}}, "notes_on_the_results": {"notes_with_values_in_HSE06_unless_they_name_another_method": ["Al_Si(0) is at one k-point alone, with no change to the finer mesh."]}, "run_times": ["search of many r²SCAN relaxations, four at a time, in the small cell, 9 runs (90 atoms): 236 to 886 s each on 16 vCPUs (AMD EPYC).", "r²SCAN relaxation, in the main cell, 12 runs: 47 to 227 s each on 8 vCPUs (AMD EPYC).", "HSE06 band edges, in the primitive cell (2 atoms): 6 s on 32 vCPUs (AMD EPYC).", "r²SCAN band edges, in the primitive cell, 2 runs (2 atoms): 4 to 17 s each on 32 vCPUs (AMD EPYC).", "HSE06 relaxation, in the main cell, 4 runs: 5 to 12 s each on one H100.", "r²SCAN single point, in the main cell on 2×2×2 k-points, 8 runs: 56 to 134 s each on 16 vCPUs (AMD EPYC).", "r²SCAN single point, in the main cell, 3 runs: 35 to 77 s each on 8 vCPUs (AMD EPYC).", "r²SCAN relaxation, in the large cell, 4 runs: 6 to 9 s each on one H100."]}